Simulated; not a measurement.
{"formula": "Mn2Pd3In", "space_group": "Cmmm", "property": "orbital make-up of the electronic states", "method": {"name": "r²SCAN, with Löwdin's projections of the states", "program": "our DFT code", "known_error": "In our tests on 61 crystals, our DFT code and VASP agreed within 0.05 eV on a centre and 1 point on a share nine times in ten, but another choice of orbitals often changes a share by 10 to 60% of itself, and typically moves a centre by 0.1 eV, or by 0.3 for an early metal's d and 0.7 for a metal's p."}, "notes": ["Our DFT code projects the states on free atoms' orbitals, made orthogonal by Löwdin's method, and our own script averages over energy, so counts and shares are approximate.", "A shell's centre is the mean energy of the middle 80% of its filled states, over all its element's atoms, and its marks are the means around their 10% and 90% points. Its count includes its share of the bonds, so a formally empty shell has one too.", "Energies are from the Fermi level, and states are counted down to −12 eV, or −17 for In 5s and In 5p. A shell may have gaps between its marks, so its centre is a mean and needn't be a level. Weight in a distant band can pull a mark far out, and the centre too.", "Densities of states are of both spins, and are converged to about 5%, except beside narrow peaks and in dips. Those at the Fermi level are averaged over about 0.1 eV, so beside a steep edge they take in its tail.", "The rest of the states lies in shells that aren't named, such as most elements' outer s, or in no orbital, as between the atoms. Most metals' empty p shells aren't projected on, so their neighbours' counts and shares take in part of that weight.", "These states are calculated without spin–orbit coupling, which would split In 5p.", "The remaining notes are on the crystal's structure and ground state.", "r²SCAN can give a metal moments that are too large, or that the real one lacks, and can choose the wrong order.", "r²SCAN's large moments on Mn made several metals' volumes over 5% too large in our tests."], "values": {"filled_shells": {"Mn 3d": {"electrons_per_atom": 5.4, "centre_eV": -3.63, "lower_mark_eV": -5.1, "upper_mark_eV": -1.9}, "Pd 4d": {"electrons_per_atom": 9.4, "centre_eV": -3.53, "lower_mark_eV": -5.2, "upper_mark_eV": -2.0}, "In 5s": {"electrons_per_atom": 1.2, "centre_eV": -6.43, "lower_mark_eV": -8.7, "upper_mark_eV": -1.3}, "In 5p": {"electrons_per_atom": 2.4, "centre_eV": -3.77, "lower_mark_eV": -6.5, "upper_mark_eV": -0.7}}, "states_at_the_fermi_level_per_eV_per_atom": 0.3, "mean_states_per_eV_per_atom_in_ranges_from_the_fermi_level": {"−1.5 to 0 eV": 0.33, "−0.3 to 0 eV": 0.25, "0 to 0.3 eV": 0.46, "0 to 1.5 eV": 0.63}, "shares_at_the_fermi_level_percent": {"Pd 4d": 24, "In 5p": 22, "Mn 3d": 21, "In 5s": 4, "the rest": 29}, "states_at_the_fermi_level_per_eV_per_atom_of_its_element": {"Mn 3d": 0.19, "Pd 4d": 0.14, "In 5s": 0.074, "In 5p": 0.39}}, "structure": {"cell": {"a": 4.109, "b": 12.45, "c": 3.681}, "sites": [["Mn", "4i", 0, 0.3273, 0], ["Pd", "2c", 0.5, 0, 0.5], ["Pd", "4j", 0, 0.1699, 0.5], ["In", "2a", 0, 0, 0]], "relaxed_in": "r²SCAN", "starting_structure": "a calculated one from the Alexandria database"}, "ground_state": {"method": "r²SCAN", "program": "our DFT code", "energy_above_hull_meV_per_atom": 23, "magnetic_order": "antiferromagnetic"}, "notes_on_the_results": {"notes": ["Within 1.5 eV of the Fermi level the density of states, per eV and atom and averaged over about 0.1 eV, is highest (1.59) at the upper end of that range. Within 1.5 eV of the Fermi level it is lowest (0.25) at −0.20 eV."]}, "run_times": {"this_property": ["Our DFT code, r²SCAN single point with density of states (6 atoms, 810 k-points, 5,202-point k-mesh for the density of states, spin-polarised): 70 s on 16 vCPUs (AMD EPYC)."]}}